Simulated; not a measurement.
{"formula": "Ga4SbAs3", "space_group": "P-43m", "property": "vacancy", "of": {"defect": "As vacancy", "charge": 0}, "method": {"name": "r²SCAN+rVV10 supercell, relaxed in a fixed cell", "program": "dft", "known_error": "In 25 pure metals the vacancy's energy was 0.3 eV from the measured one on average and up to 1.1 eV off, and five vacancies other than O's in compounds with a gap were 0.2 to 1.1 eV too low; no alloy or metallic compound was checked, and of magnetic compounds only two oxides, whose O vacancies were 0.3 and 0.9 eV too high."}, "notes": ["It is in a supercell of 64 atoms that repeats every 11.5 Å.", "In the compound the chemical potential of As is at most its element's, and wherever it is lower, the vacancy costs less by as much.", "This functional tends to spread holes that may really be localised, with a distortion and a deep level, and no starting structure was made to localise one.", "Only the neutral defect was calculated, though in a crystal with a gap a charged one may cost less.", "The values leave out spin–orbit coupling.", "The remaining notes are on the crystal's structure and ground state.", "With spin–orbit coupling a gap in r²SCAN+rVV10 is usually too narrow, so it needn't be nearer the real one than the gap without."], "caution": "The crystal's structure or ground state is in some doubt; see the notes after the results.", "structure": {"cell": {"a": 5.764}, "sites": [["Ga", "4e", 0.2584, 0.2584, 0.2584], ["Sb", "1a", 0, 0, 0], ["As", "3c", 0, 0.5, 0.5]], "relaxed_in": "r²SCAN+rVV10", "starting_structure": "an ordered model of a disordered alloy, made by putting other elements into a structure from the Materials Project or the Crystallography Open Database and relaxing it with the learned potential PET-OMat"}, "values": {"formation_energy_with_its_atom_put_in_its_element_eV": 3.19, "the_same_with_no_atom_moved_eV": 3.84, "element_as": "grey As (space group R-3m)", "change_of_net_moment_muB": null}, "ground_state": {"method": "r²SCAN+rVV10", "program": "dft", "energy_above_hull_meV_per_atom": 29, "magnetic_order": "none"}, "notes_on_the_results": {"notes": ["Relaxing moves the nearest atoms: 4 Ga by 0.32 Å inwards on average. The distances that shorten by 0.4 Å or more, to under 3.6 Å, are 2 Ga–Ga from 3.94 to 2.87 Å.", "It has no moment in this cell, where both spins share an odd number of electrons equally, though a lone vacancy would have at least one unpaired. The crystal's gap in r²SCAN+rVV10 is 0.46 eV, and the vacancy leaves 1.0 holes in the valence band or near it. Its filled levels lie in the valence band or near it, so any electrons that it frees lie that low, which doesn't rule out a deep donor. Electrons or holes crowd the band of so small a cell, and an estimate of that, 0.08 eV, has been taken off the energy.", "A learned potential (PET-OMat) gave DFT its first guess, and found no other low minimum by pushing the atoms around this vacancy. From the undistorted crystal, DFT reached the same energy.", "The remaining notes are on the crystal's structure and ground state.", "In r²SCAN+rVV10, a gap as narrow as this crystal's is often half the real one, or less."]}, "run_times": {"this_property": ["The learned potential PET-OMat, relaxations of a supercell with a vacancy (63 atoms, 1 defect position): 44 s on 16 vCPUs (AMD EPYC).", "r²SCAN+rVV10 relaxation in a fixed cell, 3 runs (2×2×2 k-mesh): from 45 s (63 atoms, 6 steps) to 66 s (63 atoms, 8 steps) on 16 vCPUs (AMD EPYC), summing to 2.7 min.", "r²SCAN+rVV10 single point, 6 runs (63 atoms): from 30 s (2×2×2 k-mesh) to 72 s (2×2×2 k-mesh, spin-polarised) on 16 vCPUs, summing to 5.7 min.", "r²SCAN+rVV10 single point (8 atoms, 4×4×4 k-mesh): 8 s on 4 vCPUs (AMD EPYC).", "Together these used 2.5 vCPU-hours.", "Its runs, timed or not, include those on the perfect crystal, but not any shared ones behind its element's energy."]}}